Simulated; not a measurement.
{"step": "AlF* → Al* + F*", "face": "IrAl(110)", "about": "Part of a network of reactions for the thermal atomic layer deposition of IrAl on itself. The slab was cut from the crystal at rev-vdW-DF2's lattice (a = 3.006 Å), and is 6.5 Å thick, with its lowest 50% of atoms held and Al and Ir outermost. In rev-vdW-DF2 it had the lowest surface energy, by only 1 to 3%, of 8 endings of 5 low-index faces that aren't polar, each in its smallest cell, at chemical potentials midway between those of the film's equilibria with its two neighbouring solids. In rev-vdW-DF2's tests of this slab with Cl, CO and an adatom, a finer k-mesh than the energies' moved an energy of adsorption by up to 0.04 eV (2.2%), a wider cell (where the site was the same) by 0.02 eV (1.0%), and more held layers by 0.08 eV (4.1%), where the percentages are of those energies' mean size.", "method": "Plane-wave PAW DFT in our DFT code. rev-vdW-DF2 made the structures and vibrations, from starts that learned potentials proposed, and r²SCAN+rVV10, optB88-vdW and RPBE are single points on those structures. optB88-vdW is close kin to rev-vdW-DF2, so their agreement shows little, and RPBE has no dispersion, so it binds large fragments too weakly. A star marks what is adsorbed. Each fragment is alone in its cell on a clean face, where a film that grows is crowded and rough. Energies are electronic, with no zero-point energy unless they say so. The slab is Al32Ir32, with its lowest 32 atoms held, in a cell of 1.02 nm² by 22.5 Å, with a dipole correction. Its k-mesh is 2×2 shifted for structures and 3×3 for energies, which are extrapolated from a Gaussian smearing of 0.2 eV. Each energy had a search for lower electronic states. rev-vdW-DF2's also tested for a magnet, and the other methods have spin only where it found one. Wavenumbers are with the slab held still, so by the reduced mass the stretch of a bond to one of its atoms is too low, by up to about half where that atom is much the lighter. Reactants and products are each at their lowest found, and apart, from runs that aren't among those timed here. Free molecules and solids were relaxed in rev-vdW-DF2 too, in cells and meshes of their own, and each method has one cutoff for them and the slab. Atoms count as bonded within 1.22 times the sum of their covalent radii plus 0.1 Å, and hollows of different stacking aren't told apart.", "search": "The learned potential PET-MAD began 18 scans and 40 guesses with the bonds half made, and refined the lowest, which it also tried at 24 other places. Another learned potential climbed from 32 copies of the lowest tops. DFT tried 2 of the lowest paths, and a lower one may exist. Moves between sites and conformers are taken to be faster than the step. One calculator jumped between all these structures, which is the likely cause of any warning on its trajectory's energy.", "known_errors": ["Against 15 barriers of small molecules on Ru, Rh, Ir and NiAl, derived from measurements (three are those of functionals that match molecular beams, one of them RPBE), the mean absolute error was 0.41 eV (46% of the mean size) in rev-vdW-DF2, 0.50 (55%) in r²SCAN+rVV10, 0.35 (39%) in optB88-vdW and 0.16 (18%) in RPBE. On average rev-vdW-DF2 put the 7 from the gas 0.56 eV (77%) too low, the 5 splittings on the surface 0.29 eV (31%) too low and the 3 recombinations 0.28 eV (22%) too high. In rev-vdW-DF2, 29 differences between them of over 0.2 eV (0.87 on average) were 58% off, and 86% had the right sign. So rev-vdW-DF2 missed our pass mark (0.2 eV and 25%, with differences under 50% off and 85% right in sign). RPBE met it. Trends between faces are barely tested. No measured case had a halogen, a precursor or a large ligand, or was on Mo or a silicide.", "In all 26 whole reactions that were checked against tabulated enthalpies (of metal halides, carbonyls and RuO₄), all four methods put the way from the gaseous precursor to the film too far uphill, by a mean 1.6 to 1.9 eV a molecule (47% to 57% of the mean size). Their spread doesn't show this error, and how it's shared among the steps is unknown.", "A random 162 steps were searched again on PET-MAD alone, about three times as hard and from another seed. In rev-vdW-DF2 its top was over 0.1 eV lower (about 14% of a typical barrier) in 24, and that much higher in 11. Only 10 of the lower ones were converged saddles that lead to the products, and those were at most 0.5 eV lower.", "As a test of the program alone, VASP made r²SCAN+rVV10 single points on the same structures for 1099 steps of smaller fragments without spin. Its barriers differed from our DFT code's by a mean 0.004 eV (0.6% of their mean size), and by at most 0.03."], "outcome": "The top is a saddle that was converged on DFT's forces, with a negative curvature along its mode. DFT relaxations from its two sides gave the structures before and after it. Those could stop at 0.05 eV/Å, so either may be a shelf and no true minimum.", "top_above_the_reactants_eV": {"rev-vdW-DF2": 1.75, "r²SCAN+rVV10": 1.9, "optB88-vdW": 1.74, "RPBE": 2.07, "range": "0.33 eV, 18% of their mean size (0.16 eV without RPBE)"}, "top_above_the_free_molecule_eV": {"rev-vdW-DF2": -1.42, "r²SCAN+rVV10": -1.89, "optB88-vdW": -1.35, "RPBE": -0.83, "range": "1.06 eV, 77% of their mean size (0.54 eV without RPBE)", "signs": "agree"}, "reaction_energy_eV": {"rev-vdW-DF2": 1.61, "r²SCAN+rVV10": 1.82, "optB88-vdW": 1.53, "RPBE": 1.74, "range": "0.29 eV, 17% of their mean size (0.29 eV without RPBE)", "signs": "agree"}, "rates": {"about": "By transition-state theory, at kT/h over the highest in free energy of the top and the two sides, with no tunnelling, diffusion or count of equivalent paths. Where two fragments meet, a constant is per site, and is to be multiplied by both coverages. The adsorbate's atoms vibrate harmonically on a rigid slab, with imaginary modes and those under 50 cm⁻¹ raised to that, which understates the entropy of what is loosely bound.", "°C": [200, 300, 400], "forward": {"rev-vdW-DF2_zero_point_change_to_the_top_eV": -0.03, "rev-vdW-DF2_prefactor_over_the_top_at_300_°C_per_s": "1.6e+12", "log10_rate_constant_per_s": {"rev-vdW-DF2": [-6.2, -3.0, -0.7], "r²SCAN+rVV10": [-7.7, -4.2, -1.8], "optB88-vdW": [-6.0, -2.8, -0.6], "RPBE": [-9.5, -5.7, -3.0], "range": [3.5, 2.9, 2.4], "range_without_RPBE": [1.7, 1.4, 1.2]}}, "backward": {"rev-vdW-DF2_zero_point_change_to_the_top_eV": -0.02, "rev-vdW-DF2_prefactor_over_the_top_at_300_°C_per_s": "1.7e+12", "log10_rate_constant_per_s": {"rev-vdW-DF2": [10.8, 11.1, 11.3], "r²SCAN+rVV10": [11.5, 11.7, 11.8], "optB88-vdW": [10.2, 10.6, 10.8], "RPBE": [8.9, 9.5, 9.9], "range": [2.6, 2.2, 1.9], "range_without_RPBE": [1.3, 1.1, 1.0]}}, "from_the_gas": {"about": "Of an ideal gas that is trapped at every collision, and then either leaves or takes this step, on 15 sites a nm².", "collisions_per_site_and_s_at_10_Pa": [12000.0, 11000.0, 10000.0], "log10_chance_per_collision": {"rev-vdW-DF2": [0.0, 0.0, 0.0], "r²SCAN+rVV10": [0.0, 0.0, 0.0], "optB88-vdW": [0.0, 0.0, 0.0], "RPBE": [0.0, 0.0, 0.0], "range": [0.0, 0.0, 0.0], "range_without_RPBE": [0.0, 0.0, 0.0]}}}, "in_rev-vdW-DF2": {"apart": {"AlF*": "Al to 2 Al and 2 Ir", "Al*": "Al to 2 Al and 2 Ir", "F*": "F to 1 Al"}, "along_the_path": {"before": {"eV_against_the_top_on_the_structures_mesh": -1.72, "parting_Al1–F2_Å": 1.66, "bonded": "Al to 2 Al and 2 Ir"}, "top": {"eV_against_the_top_on_the_structures_mesh": 0.0, "parting_Al1–F2_Å": 3.09, "bonded": "Al to 2 Al and 2 Ir; F to 2 Al"}, "after": {"eV_against_the_top_on_the_structures_mesh": -0.3, "parting_Al1–F2_Å": 3.69, "bonded": "Al to 2 Al and 2 Ir; F to 1 Al"}}, "at_the_top": {"bonds_to_the_slab_Å": {"Al1–Ir(s)": [2.42, 2.42], "Al1–Al(s)": [2.82, 2.91], "F2–Al(s)": [1.97, 2.11]}, "bader_charge_e": 0.26, "bader_charges_e": {"Al1": 1.16, "F2": -0.9}, "work_function_eV": {"clean": 5.22, "with_it": 4.79}, "d_band_centre_of_the_bonded_atoms_when_clean_eV": -1.69, "largest_move_of_a_slab_atom_Å": 0.21, "wavenumbers_cm-1": "26i 155 174 222 306 308", "structure_Å": "Al1 0.00 0.00 1.71; F2 1.48 -2.69 1.31; Al(s) -1.72 1.26 -0.13; Al(s) 1.91 -1.33 -0.04; Ir(s) -0.85 -1.23 -0.19; Ir(s) 1.00 1.18 -0.15; Al(s) 0.11 -3.69 0.06"}}, "notes": ["No barrier was sought between the gas and its adsorbed state."], "run_times": ["a search for a fragment's poses with the learned potential PET-MAD (66 atoms): 105 s on 16 vCPUs (Intel Xeon).", "a search for a step's saddles with the learned potential PET-MAD (66 atoms): 252 s on 16 vCPUs (Intel Xeon).", "rev-vdW-DF2 search for a saddle and its ends in our DFT code, with the learned potential PET-MAD choosing the steps, 2 runs (66 atoms): 292 to 324 s each on 16 vCPUs (AMD EPYC).", "rev-vdW-DF2 relaxation of a slab in our DFT code (64 atoms): 18 s on 16 vCPUs (AMD EPYC).", "rev-vdW-DF2 single point on a slab in our DFT code, with a search for lower electronic states, 3 runs (64 to 66 atoms): 18 to 210 s each on 16 vCPUs (AMD EPYC).", "r²SCAN+rVV10 single point on a slab in our DFT code, with a search for lower electronic states, 2 runs (64 to 66 atoms): 67 to 156 s each on 16 vCPUs (AMD EPYC, Intel Xeon).", "optB88-vdW single point on a slab in our DFT code, with a search for lower electronic states, 2 runs (64 to 66 atoms): 24 to 27 s each on 16 vCPUs (AMD EPYC).", "RPBE single point on a slab in our DFT code, with a search for lower electronic states, 2 runs (64 to 66 atoms): 18 to 41 s each on 16 vCPUs (AMD EPYC, Intel Xeon).", "searches for saddles and their ends with a learned potential, and not DFT (66 atoms): 17 s on one shared H100.", "rev-vdW-DF2 force constants of an adsorbate by finite differences in our DFT code (66 atoms): 177 s on 16 vCPUs (Intel Xeon)."]}